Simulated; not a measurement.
{"formula": "Sn4TeSe3", "space_group": "Pm", "property": "surface energy and work function", "of": {"face": "(1 0 -1)", "terminations": ["2 Sn, with TeSe at 0.15 Å beneath it as cut", "SnSe2, with Sn at 0.16 Å beneath it as cut"]}, "method": {"name": "r²SCAN+rVV10 on a slab", "program": "dft", "known_error": "In our r²SCAN tests, work functions were 0.2 eV too low on average and up to 0.7 (37 faces of 16 crystals), and five elements' mean surface energies within 21% of measurement; compounds' are untested."}, "notes": ["The surface stress is rough: in our test on one face of a metal, it went from 0.8 to 1.9 N/m with the mesh and the thickness.", "The cut breaks 8.1 Sn–Se (2.85 to 3.06 Å) and 2.7 Sn–Te (3.19 Å) bonds per nm², for the two new faces together.", "The slab's two sides differ, so its energy and stress are their means, and any pair of numbers is in the order of the terminations.", "The slab is bare and stoichiometric. A learned potential (PET-OMat) chose its cut and starting positions, from which r²SCAN+rVV10 relaxed it, with its middle held. A reconstruction may have been missed, and no other thickness was tried.", "The values leave out spin–orbit coupling."], "caution": "Some of these results are doubtful; see the notes after them.", "structure": {"cell": {"a": 7.427, "b": 4.283, "c": 7.551, "beta": 109.25}, "sites": [["Sn", "1a", 0, 0, 0], ["Sn", "1a", 0.4896, 0, 0.5107], ["Sn", "1b", 0.0229, 0.5, 0.5196], ["Sn", "1b", 0.5017, 0.5, 0.9975], ["Te", "1a", 0.7572, 0, 0.2783], ["Se", "1a", 0.2581, 0, 0.7799], ["Se", "1b", 0.2596, 0.5, 0.2904], ["Se", "1b", 0.7598, 0.5, 0.7889]], "relaxed_in": "r²SCAN+rVV10", "starting_structure": "a calculated one from the Alexandria database", "slab": {"atoms": 24, "thickness_A": 18.3, "surface_cell": {"a": 4.28, "b": 8.67, "gamma": 90.0}}}, "values": {"mean_surface_energy_J_per_m2": 0.34, "work_function_eV": null, "mean_tensile_surface_stress_averaged_over_directions_N_per_m": 0.0, "outer_atoms_move_out_from_slab_middle_A": [{"Sn": -0.23}, {"Sn": -0.05, "Se": -0.22}]}, "ground_state": {"method": "r²SCAN+rVV10", "program": "dft", "energy_above_hull_meV_per_atom": 41, "magnetic_order": "none"}, "notes_on_the_results": {"notes": ["The crystal has next to no gap, but the slab has one of 0.32 eV, and its Fermi level is taken at the middle of that. So its levels are unreliable, and aren't given as values.", "The atoms of so soft a crystal can stay where the learned potential left them, with forces under the limit, so the outer atoms' moves are unsure.", "Another cut of this face gives 0.3 J/m², as the mean of its two sides.", "The remaining notes are on the crystal's structure and ground state.", "Another structure of this formula, one from the Materials Project in space group Pm too but with its atoms arranged differently, lies 27 meV per atom below the crystal.", "The ground state's bands, in r²SCAN+rVV10, touch or overlap only slightly, and that functional can close a real gap."]}, "run_times": {"this_property": ["The learned potential PET-OMat, first guess at the structure, which DFT may not use (8 atoms): 9 s on 4 vCPUs (AMD EPYC).", "The learned potential PET-OMat, screening and relaxations of candidate slabs, 3 runs (at most 128 atoms): from 53 s (1 face) to 2.8 min (13 faces) on 16 vCPUs (AMD EPYC), summing to 4.6 min.", "r²SCAN+rVV10 relaxation in a fixed cell, 7 runs (cell with vacuum): from 24 s (16 atoms, 45 k-points, 6 steps) to 68 s (32 atoms, 25 k-points, 5 steps) on 16 vCPUs, summing to 5.6 min.", "r²SCAN+rVV10 single point, 11 runs: from 22 s (8 atoms, 1,001 k-points) to 92 s (24 atoms, 91 k-points, cell with vacuum) on 16 vCPUs, summing to 8.0 min.", "r²SCAN+rVV10 single point with band energies, 7 runs (cell with vacuum): from 34 s (16 atoms, 104 k-points, bands at 26 k-points) to 2.0 min (32 atoms, 56 k-points, bands at 16 k-points) on 16 vCPUs, summing to 7.5 min.", "Together these used 6.9 vCPU-hours.", "These runs were for 7 cuts of its faces together."]}}